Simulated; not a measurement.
{"formula": "Mn2Co2NiRhAl2", "space_group": "P-4m2", "property": "magnetocrystalline anisotropy and orbital moments", "method": {"name": "r²SCAN with spin–orbit coupling, in the projected form, by second variation, summed by tetrahedra, without the spins' canting", "program": "dft", "known_error": "On 20 ferromagnetic metals in our tests, given their measured structures and orders, it had the measured easy direction for 16 and the anisotropy constant within a factor of two for 10, but another order can reverse its sign. r²SCAN has no unique form for spins that can tilt. On 60 random magnets with small cells, in the DFT code but with smearing, older PAW data and coarser k-meshes, the spin–orbit part in its multicollinear form, which we trust less, differed from the projected form's by a median of 21%, and had the other sign for 6."}, "notes": ["The anisotropy is for 0 K, and includes the dipolar energy. We haven't tested the orbital moments against measurements.", "An element's sites are numbered as they come in the structure.", "The remaining notes are on the crystal's structure and ground state.", "r²SCAN puts the magnetic metals Cr, Fe and Co too low in energy beside many of their compounds, so one that has been made can seem unstable, most of all where that element is among its competing phases.", "r²SCAN can give a metal moments that are too large, or that the real one lacks, and can choose the wrong order."], "caution": "Some of these results are doubtful; see the notes after them.", "structure": {"cell": {"a": 4.098, "c": 5.8}, "sites": [["Mn", "2g", 0, 0.5, 0.242], ["Co", "1a", 0, 0, 0], ["Co", "1c", 0.5, 0.5, 0.5], ["Ni", "1b", 0.5, 0.5, 0], ["Rh", "1d", 0, 0, 0.5], ["Al", "2g", 0, 0.5, 0.7531]], "relaxed_in": "r²SCAN", "starting_structure": "a calculated one from the Open Quantum Materials Database"}, "values": {"anisotropy_constant_MJ_per_m3": -0.078, "anisotropy_energy_meV_per_magnetic_atom": -0.0095, "easy_plane_at_right_angles_to": "c", "direction_is_clear_of_the_k_point_error": false, "spin_magnetisation_T": 1.1, "orbital_moments_μB": {"spins along c": {"Mn": 0.017, "Co1": 0.034, "Co2": 0.028, "Ni": 0.024, "Rh": -0.006}, "spins along a": {"Mn": 0.017, "Co1": 0.033, "Co2": 0.032, "Ni": 0.024, "Rh": -0.01}}}, "ground_state": {"method": "r²SCAN", "program": "dft", "energy_above_hull_meV_per_atom": 53, "magnetic_order": "ferromagnetic"}, "notes_on_the_results": {"notes": ["Spin–orbit coupling is added to the collinear state by second variation. In r²SCAN the spin moments within atomic spheres are Mn 3.33, Co1 1.25, Co2 1.16, Ni 0.59, Rh 0.19, Al −0.09 μB. The magnetic atoms are taken to be those of Mn, Co1, Co2 and Ni.", "The spins come out lying in the plane at right angles to c. Along c they cost 0.0095 meV per magnetic atom more, so K = −0.078 MJ/m³, to within about 0.045 from the k-points and how they are summed. K is too near its error, so which direction is easier isn't settled.", "In meV per magnetic atom, the energy along a less that along c is made of −0.0066 from spin–orbit coupling in second variation with smearing, −0.0024 from removing the smearing and −0.0006 from the dipolar fields between the atoms (without a sample's shape). Half the change in each element's spin–orbit energy is Mn +0.0026, Co +0.0036, Ni −0.0085, Rh −0.0047, Al −0.0001. That splits what two elements cause together equally between them, and would add up to the first part if second order were exact.", "Orbital moments are means over a site's atoms, projected on orthogonalised (Löwdin) atomic orbitals, in second variation, and positive where parallel to the atom's spin.", "The anisotropy field 2|K|/M would be 0.179 T, but no field, magnetic hardness or energy product is given as a value, since K's sign isn't settled.", "The dipolar part is summed over the spin density of the run without spin–orbit coupling. It leaves out each atom's field on itself, taking an atom to be all the points that lie nearest to it.", "In its projected form, r²SCAN sees the spin density only along the direction that is being tested, so a tilt of the spins away from that direction has no exchange field. Symmetry lets the spins cant when they lie along some of these directions. The projected form leaves out the energy of that canting, which can exceed the whole anisotropy, and reverse its sign.", "The finest k-mesh has 4,536 points. The directions' energies are summed on it by tetrahedra, which have no smearing but converge more slowly with the k-mesh. The density, the spin and orbital moments and the elements' shares have a Gaussian smearing of 0.1 eV. The PAW data and the cutoff, of 561 eV, are the defaults of the DFT code."]}, "run_times": {"this_property": ["r²SCAN single point (8 atoms, 567 k-points, spin-polarised): 37 s on 4 vCPUs (Intel Xeon).", "NumPy and SciPy, dipolar sum over the spin density: 5 s on 4 vCPUs (Intel Xeon).", "r²SCAN single point with force-theorem magnetic anisotropy, continued from the converged state (8 atoms, 567 k-points, 4,536-point k-mesh for the non-self-consistent bands, spin-polarised): 5.8 min on 4 vCPUs (Intel Xeon).", "Together these used 26 vCPU-minutes."]}}